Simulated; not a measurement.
{"formula": "C10H16N2O9S3", "space_group": "P-1", "property": "spin–orbit splittings at the band edges", "method": {"name": "r²SCAN with spin–orbit coupling", "program": "dft", "known_error": "In our tests on 11 semiconductors with no atom heavier than tellurium, r²SCAN's split-off energies were typically 5% under the measured ones (in Carrier and Wei, arXiv:cond-mat/0403409), while its gaps are usually too narrow, and its spin splittings have had only one test against measurement (Sakano et al., arXiv:1205.3005)."}, "notes": ["The bands, and so the gap, were made self-consistent with spin–orbit coupling, with no atom moved.", "The crystal has an inversion, which with time reversal keeps every level twofold, so no band's spins are split.", "Coordinates of k are in the reciprocal axes of the conventional cell.", "The remaining notes are on the crystal's structure and ground state.", "In a crystal of molecules, the gap in r²SCAN+rVV10 was typically 35 to 45% narrower than by G₀W₀ in our tests."], "structure": {"cell": {"a": 7.865, "b": 8.413, "c": 12.648, "alpha": 74.84, "beta": 78.88, "gamma": 67.68}, "sites": [["C", "2i", 0.0287, 0.491, 0.167], ["C", "2i", 0.0416, 0.742, 0.5366], ["C", "2i", 0.1559, 0.7003, 0.3511], ["C", "2i", 0.2593, 1.0005, 0.0439], ["C", "2i", 0.2794, 0.7319, 0.2453], ["C", "2i", 0.2962, 0.8401, 0.4382], ["C", "2i", 0.3304, 0.7311, 0.7659], ["C", "2i", 0.3507, 0.5743, 0.1885], ["C", "2i", 0.3974, 0.1445, 0.6281], ["C", "2i", 0.4499, 0.765, 0.2616], ["H", "2i", 0.0207, 0.5492, 0.8933], ["H", "2i", 0.0356, 0.8298, 0.5875], ["H", "2i", 0.0703, 0.388, 0.8111], ["H", "2i", 0.0665, 0.3843, 0.238], ["H", "2i", 0.0953, 0.2312, 0.4843], ["H", "2i", 0.0966, 0.6052, 0.5792], ["H", "2i", 0.1605, 0.1112, -0.0051], ["H", "2i", 0.2568, 0.6386, 0.7904], ["H", "2i", 0.2637, 0.8405, 0.7019], ["H", "2i", 0.315, 0.89, 0.0027], ["H", "2i", 0.3223, 0.1131, 0.7075], ["H", "2i", 0.3086, 0.2635, 0.5787], ["H", "2i", 0.3441, 0.7745, 0.8364], ["H", "2i", 0.3651, 0.0387, 0.0635], ["H", "2i", 0.4433, 0.0377, 0.5849], ["H", "2i", 0.4704, 0.5872, 0.1305], ["O", "2i", 0.033, 0.0806, 0.85], ["O", "2i", 0.0519, 0.6219, 0.3566], ["O", "2i", 0.1021, 0.0725, 0.2345], ["O", "2i", 0.1772, 0.6812, 0.0087], ["O", "2i", 0.2916, 0.9057, 0.5137], ["O", "2i", 0.3409, 0.262, 0.3198], ["O", "2i", 0.3616, 0.3678, 0.0674], ["O", "2i", 0.4158, 0.2574, 0.8073], ["O", "2i", 0.4708, 0.4426, 0.3848], ["N", "2i", 0.1627, 0.7707, 0.4353], ["N", "2i", 0.4407, 0.8243, 0.3535], ["S", "2i", 0.1271, 0.9481, 0.168], ["S", "2i", 0.2296, 0.5286, 0.0969], ["S", "2i", 0.4497, 0.3735, 0.2964]], "relaxed_in": "r²SCAN+rVV10", "starting_structure": "a measured one from the Crystallography Open Database"}, "values": {"r²SCAN_gap_without_the_coupling_eV": 4.09, "r²SCAN_gap_with_the_coupling_eV": 4.09, "valence_top_at": "zone-boundary point k = (0.5, 0, 0.5)", "conduction_bottom_at": "Γ", "valence_spin_splitting_meV": 0, "valence_spin_splitting_coefficient_α_eV_Å": 0, "conduction_spin_splitting_meV": 0, "conduction_spin_splitting_coefficient_α_eV_Å": 0}, "ground_state": {"method": "r²SCAN+rVV10", "program": "dft", "energy_above_hull_meV_per_atom": 245, "magnetic_order": "none"}, "notes_on_the_results": {"notes": ["Without the coupling, neither edge is a threefold level that lies clear of the other bands, so no split-off energy is given."]}, "run_times": {"this_property": ["r²SCAN single point, 2 runs (80 atoms): 12 s (18 k-points) and 13 s (60 k-points) on 16 vCPUs.", "r²SCAN single point with band energies, 2 runs (80 atoms, 18 k-points): 28 s (bands at 66 k-points) and 39 s (bands at 95 k-points) on 16 vCPUs.", "r²SCAN+SOC single point with band energies (80 atoms, 18 k-points, with a search for the band edges over many further k-points): 28 s on 16 vCPUs (AMD EPYC).", "Together these used 32 vCPU-minutes."]}}